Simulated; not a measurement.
{"formula": "Na2TiO2F", "space_group": "C2/m", "property": "refractive index and optical absorption", "method": {"name": "r²SCAN+U by independent particles, moved to HSE06's gap, without excitons, local fields, phonons or spin–orbit coupling", "program": "dft", "known_error": "We have no test on magnets, and in our tests on 54 other crystals with direct gaps over 1.2 eV, it missed the refractive index measured below the gap by 3% on average."}, "notes": ["In a magnet one shift for all transitions is crude, and those within an ion's own shell, which colour many such crystals, are missing.", "HSE06 can hold up moments and open a false gap in a compound that is really a metal, as many with one d electron or a mixed valence are.", "The onsets share the error of HSE06's gap. In our tests on seven magnetic oxides of Ti or V, HSE06's gap was 0.9 to 2.2 eV wider than the measured one.", "The remaining notes are on the crystal's structure and ground state.", "r²SCAN+U can choose the wrong magnetic order, or give one to a crystal that really has none.", "A U can give moments to a compound with one d electron that really has none, as it does the metal SrVO₃, and VO₂, whose ions really pair.", "With a U, an order of the d orbitals can distort a crystal far more than it really does."], "caution": "Some of these results are doubtful; see the notes after them.", "structure": {"cell": {"a": 5.364, "b": 3.148, "c": 16.038, "beta": 90.3}, "sites": [["Na", "2a", 0, 0, 0], ["Na", "2c", 0, 0, 0.5], ["Na", "4i", 0.328, 0, 0.3297], ["Ti", "4i", 0.3361, 0, 0.8351], ["O", "4i", 0.0106, 0, 0.7694], ["O", "4i", 0.3383, 0, 0.0992], ["F", "4i", 0.3361, 0, 0.5851]], "relaxed_in": "r²SCAN+U (U = 1.4 eV on Ti)", "starting_structure": "a calculated one, made by putting other elements into a structure from the Materials Project or the Crystallography Open Database and relaxing it with the learned potential PET-OMat"}, "values": {"refractive_index_at_long_wavelengths": 1.78, "electronic_permittivity": 3.19, "refractive_index_at_589_nm": 1.86, "refractive_index_at_589_nm_by_polarisation": {"at 8° from c": 1.72, "nearly perpendicular to the bc plane": 1.9, "along b": 1.97}, "birefringence_at_long_wavelengths": 0.142, "birefringence_at_589_nm": 0.248, "abbe_number": null, "onset_of_direct_absorption_at_1_per_μm_eV": 2.51, "onset_above_band_gap_eV": 0.12, "onset_of_direct_absorption_at_10_per_μm_eV": 2.95, "direct_absorption_at_589_nm_per_μm": 0, "efficiency_of_an_ideal_solar_cell_0.5_μm_thick_by_direct_absorption_percent": 10.7}, "ground_state": {"method": "r²SCAN+U", "program": "dft", "energy_above_hull_meV_per_atom": 5, "magnetic_order": "antiferromagnetic"}, "notes_on_the_results": {"notes": ["Every transition is moved up by 0.81 eV, which makes the least direct gap 2.49 eV, as in HSE06. The band gap in HSE06 is 2.38 eV, and without phonons nothing is absorbed between the two.", "The transition across r²SCAN+U's least direct gap is forbidden or nearly so: its Kane energy 2|p|²/m is under 0.01 eV. No transition at that point up to 3.0 eV higher has a mean Kane energy of 1 eV.", "Some polarisation reaches 1 per μm at 2.49 eV, but from 3.89 to 4.28 eV none does, and only at 5.72 eV do they all. The first polarisation lies along b and the last at 34° from c, 90° apart. In between, the strongest absorption falls back to 0.07 per μm, at 4.08 eV.", "Up to 9 eV, the mean ε₂, smoothed by 0.1 eV, has peaks of 1.0 at 2.9 eV, 0.68 at 3.6 eV, 0.58 at 4.6 eV and 2.1 at 6.3 eV.", "The mean index rises by 0.1846 from 656 to 486 nm, for an Abbe number of 4.7, which doesn't count, since the crystal absorbs at or near those wavelengths.", "Sunlight (AM1.5G) offers 7.7 mA/cm² above the band gap of 2.38 eV, of which a film 500 nm thick on a mirror, with no reflection at its front, absorbs 5.6 by direct transitions. With only the radiative loss of a perfect absorber with that gap, a film's efficiency would be 10.7%.", "A weaker band lies below the main absorption, and the onset at 1 per μm may be either's.", "The remaining notes are on the crystal's structure and ground state.", "The crystal's relaxation began in space group P-3m1 with 12 atoms in the primitive cell, and didn't keep that symmetry.", "Against the structure on which the magnetic orders were first compared, the lowest one's relaxation shifts atoms by up to 0.06 Å."]}, "run_times": {"this_property": ["HSE06 single point with band energies (24 atoms, 30 k-points, bands at 9 k-points, spin-polarised): 54 s on 16 vCPUs (Intel Xeon).", "r²SCAN+U single point with independent-particle optics (24 atoms, 144 k-points, 181 bands, k·p interpolation between the k-points, spin-polarised): 33 s on 16 vCPUs (AMD EPYC).", "r²SCAN+U single point with independent-particle optics (24 atoms, 144 k-points, 1 k-point for the optics, 53 empty bands, spin-polarised): 75 s on 16 vCPUs (Intel Xeon).", "Together these used 43 vCPU-minutes."]}}